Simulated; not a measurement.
{"formula": "Zr5Ga2Al", "space_group": "I4/mcm", "property": "relaxed structure and formation energy", "method": {"name": "r²SCAN", "program": "dft", "known_error": "On alloys and other crystals with few anions or none in our tests, it missed measured formation enthalpies by 0.05 eV per atom and volumes by 1.5% on average. Its competing phases and elements may have used any of our builds. Put on one zero, their energies agreed within 0.13 meV per atom in nine of ten, but about one magnetic run in fifty ended in another state."}, "notes": ["A learned potential took the relaxation's first steps, and DFT finished it. No distortion of lower symmetry was looked for, except any that an order of spins or orbitals brings, so the crystal may be unstable against one.", "The hull is built from a list of measured and predicted phases of these elements, in the same method. Most of those were relaxed by a learned potential and then loosely by DFT, which in a few left the potential's cell as it was.", "In our tests the cohesive energies of 22 transition metals missed by 0.4 eV per atom on average, and a compound carries its elements' errors in proportion.", "The states at the Fermi level are averaged over about 0.1 eV.", "A label such as Zr1 counts that element's sites, in the structure's order.", "The formation energy is relative to ω-Zr (lower in r²SCAN than its usual form), α-Ga and fcc Al.", "Our list of phases has no other structure of this formula, so none was compared.", "r²SCAN can give a metal moments that are too large, or that the real one lacks, and can choose the wrong order."], "structure": {"cell": {"a": 7.235, "c": 12.665}, "sites": [["Zr", "4c", 0, 0, 0], ["Zr", "16l", 0.168, 0.668, 0.1499], ["Ga", "8h", 0.3718, 0.8718, 0], ["Al", "4a", 0, 0, 0.25]], "relaxed_in": "r²SCAN", "before_relaxation": {"source": "a calculated one from the Alexandria database", "space_group": "I4/mcm", "cell": {"a": 7.288, "c": 12.425}, "sites": [["Zr", "4c", 0, 0, 0], ["Zr", "16l", 0.1601, 0.6601, 0.1531], ["Ga", "8h", 0.3651, 0.8651, 0], ["Al", "4a", 0, 0, 0.25]]}}, "values": {"formation_energy_eV_per_atom": -0.49, "energy_above_hull_meV_per_atom": 53, "cohesive_energy_eV_per_atom": 5.21, "band_gap_eV": 0.0, "states_at_fermi_level_per_eV_per_atom": 0.71, "unenhanced_sommerfeld_coefficient_mJ_per_K2_per_mol_of_atoms": 1.69, "density_g_per_cm3": 6.24, "volume_Å3_per_atom": 20.72, "magnetic_order": "ferromagnetic", "kind_of_order_is_decided_in_this_method": true, "net_moment_μB_per_formula_unit": 3.83, "dimensions_of_bonding": 3, "is_polar": false, "nearest_neighbours_Å": {"Ga–Ga": 2.62, "Zr–Ga": 2.82, "Zr–Al": 2.98}, "neighbours": {"Zr1": "4 Ga at 2.85 Å, 2 Al at 3.17 Å and 8 Zr at 3.29 Å", "Zr2": "3 Ga (1 at 2.82 and 2 at 2.88 Å), 2 Al at 2.98 Å and 6 Zr at 3.04 to 3.51 Å", "Ga": "1 Ga at 2.62 Å and 8 Zr (2 at 2.82, 2 at 2.85 and 4 at 2.88 Å)", "Al": "10 Zr (8 at 2.98 and 2 at 3.17 Å)"}, "lowest_mixture_of_other_formulas": [{"formula": "Zr2Ga", "space_group": "I4/mcm", "share_of_atoms": 0.5, "formation_energy_eV_per_atom": -0.53, "structure_is_from": "the Materials Project"}, {"formula": "Zr4Al3", "space_group": "P6/mmm", "share_of_atoms": 0.292, "formation_energy_eV_per_atom": -0.512, "structure_is_from": "the Materials Project"}, {"formula": "Zr3Ga2", "space_group": "P4/mbm", "share_of_atoms": 0.208, "formation_energy_eV_per_atom": -0.619, "structure_is_from": "the Materials Project"}], "energy_above_that_mixture_meV_per_atom": 53}, "run_times": {"relaxation_and_ground_state": ["The learned potential PET-MAD, first guess at the structure, which DFT may not use (16 atoms): 17 s on 4 vCPUs (AMD EPYC).", "r²SCAN single point, 4 runs (16 atoms): from 12 s (32 k-points, spin-polarised) to 53 s (128 k-points, spin-polarised, light settings) on 4 vCPUs, summing to 2.0 min.", "r²SCAN single point, 12 runs (spin-polarised): from 13 s (32 atoms, 64 k-points, light settings) to 84 s (16 atoms, 128 k-points, light settings) on 16 vCPUs, summing to 6.0 min.", "r²SCAN relaxation, 2 runs (16 atoms, 5×5×5 k-mesh, spin-polarised): 20 s (5 steps) and 23 s (6 steps) on 16 vCPUs (AMD EPYC).", "r²SCAN single point, 3 runs (16 atoms, 128 k-points, spin-polarised, light settings): 2.5 to 4.0 min each on 16 vCPUs (Intel Xeon), summing to 9.8 min.", "r²SCAN single point with band energies (16 atoms, 256 k-points, bands at 94 k-points, spin-polarised): 1.7 min on 16 vCPUs (Intel Xeon).", "Together these used 5.0 vCPU-hours."]}}